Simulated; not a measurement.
{"formula": "Ag4V2O7", "space_group": "Pbca", "property": "relaxed structure and ground state", "method": {"name": "r²SCAN", "program": "dft", "in_general": "The crystal is relaxed with density functional theory in a plane-wave PAW code, using r²SCAN, a meta-GGA functional, with spin. DFT starts from a learned potential's guess (PET-MAD or PET-OMat) where that lies near the starting structure, and from the starting structure too where the guess goes far. A few collinear magnetic orders are tried wherever a moment survives, and the relaxation keeps the starting symmetry unless such an order lowers it. All this is at 0 K, for perfectly ordered crystals, without zero-point energy, spin–orbit coupling, a Hubbard U or long-range dispersion forces."}, "structure": {"cell": {"a": 10.783, "b": 14.11, "c": 18.734}, "sites": [["Ag", "8c", 0.0016, 0.1542, 0.0914], ["Ag", "8c", -0.0045, 0.6195, 0.9164], ["Ag", "8c", 0.005, 0.1132, 0.4237], ["Ag", "8c", 0.0169, 0.1234, 0.9119], ["Ag", "8c", 0.2261, 0.0863, 0.677], ["Ag", "8c", 0.2528, 0.1298, 0.3343], ["Ag", "8c", 0.2498, 0.1224, 0.8343], ["Ag", "8c", 0.2366, 0.1693, 0.1656], ["V", "8c", 0.0127, 0.7385, 0.7388], ["V", "8c", 0.0135, 0.0345, 0.2464], ["V", "8c", 0.242, 0.0102, 0.9978], ["V", "8c", 0.2406, 0.7189, 0.5004], ["O", "8c", 0.0199, 0.0593, 0.7024], ["O", "8c", 0.0376, 0.6406, 0.2064], ["O", "8c", 0.0631, 0.5267, 0.3324], ["O", "8c", 0.0767, 0.7565, 0.3216], ["O", "8c", 0.0932, 0.6701, 0.6799], ["O", "8c", 0.1241, 0.7035, -0.0074], ["O", "8c", 0.1294, 0.0931, 0.0068], ["O", "8c", 0.144, 0.224, 0.7616], ["O", "8c", 0.1573, 0.5116, 0.0676], ["O", "8c", 0.1631, 0.2193, 0.4277], ["O", "8c", 0.1658, 0.6035, 0.501], ["O", "8c", 0.1712, 0.0451, 0.2337], ["O", "8c", 0.1821, 0.2272, 0.5795], ["O", "8c", 0.1834, 0.5159, 0.9175]], "relaxed_in": "r²SCAN", "starting_structure": "a measured one from the Crystallography Open Database", "before_relaxation": {"space_group": "Pbca", "cell": {"a": 10.89, "b": 13.925, "c": 18.82}, "sites": [["Ag", "8c", 0.0009, 0.1409, 0.0898], ["Ag", "8c", 0.0018, 0.6235, 0.9165], ["Ag", "8c", 0.0091, 0.1146, 0.4176], ["Ag", "8c", 0.009, 0.1303, 0.9141], ["Ag", "8c", 0.2228, 0.1011, 0.6733], ["Ag", "8c", 0.2485, 0.1221, 0.3294], ["Ag", "8c", 0.2493, 0.1295, 0.8355], ["Ag", "8c", 0.2488, 0.1576, 0.161], ["V", "8c", 0.0142, 0.7493, 0.743], ["V", "8c", 0.0174, 0.0166, 0.2421], ["V", "8c", 0.2451, 0.0032, 0.9981], ["V", "8c", 0.2446, 0.7291, 0.5012], ["O", "8c", 0.01, 0.0818, 0.7089], ["O", "8c", 0.032, 0.622, 0.2105], ["O", "8c", 0.065, 0.5067, 0.3347], ["O", "8c", 0.085, 0.74, 0.324], ["O", "8c", 0.095, 0.6945, 0.6786], ["O", "8c", 0.127, 0.6926, 0.0009], ["O", "8c", 0.132, 0.0846, 0.0049], ["O", "8c", 0.144, 0.2381, 0.7584], ["O", "8c", 0.159, 0.5031, 0.0694], ["O", "8c", 0.168, 0.232, 0.4251], ["O", "8c", 0.168, 0.6114, 0.5003], ["O", "8c", 0.172, 0.0289, 0.2271], ["O", "8c", 0.172, 0.2333, 0.5783], ["O", "8c", 0.179, 0.5078, 0.9175]]}}, "values": {"volume_Å3_per_atom": 13.7, "density_g_per_cm3": 6.02, "formation_energy_eV_per_atom": -1.47, "cohesive_energy_eV_per_atom": 4.6, "band_gap_eV": 1.66, "least_direct_gap_eV": 1.66, "magnetic_order": "none"}, "measured": ["The calculation began from the structure of COD 1007100 (Masse et al., Acta Crystallographica C (39,1983-), 1983)."], "notes_on_the_results": {"notes": ["Relaxed Ag₄V₂O₇: space group Pbca, 208 atoms in the primitive cell, 13.70 Å³ per atom, 6.02 g/cm³", "Neighbours: Ag1 and Ag6 have 6 O at 2.27 to 2.89 Å and 3 Ag at 2.90 to 3.21 Å [more O from 3.23 Å]. Ag2 has 6 O at 2.32 to 2.64 Å and 5 Ag at 3.00 to 3.29 Å. Ag3 has 5 O at 2.27 to 2.65 Å and 2 Ag at 3.00 and 3.16 Å. Ag4 has 5 O (2 at 2.19 to 2.20 and 3 at 2.57 to 2.74 Å, the nearest two 174° apart) and 1 Ag at 2.90 Å [distorted AgO₅ trigonal bipyramid]. Ag5 has 6 O at 2.28 to 2.74 Å and 2 Ag at 3.00 Å. Ag7 has 7 O (3 at 2.28 to 2.54 and 4 at 2.91 to 3.14 Å) and 3 Ag (1 at 2.90, 1 at 3.00 and 1 at 3.15 Å) [3 more O at 3.42 to 3.51 Å]. Ag8 has 5 O (4 at 2.25 to 2.58 and 1 at 2.93 Å) and 1 Ag at 2.90 Å [1 more O at 3.10 Å]. V1, V2, V3 and V4 have 4 O at 1.67 to 1.83 Å [VO₄ tetrahedron, angles 102 to 116°]. O1 and O7 have 1 V at 1.67 to 1.69 Å and 2 Ag at 2.20 to 2.39 Å. O2 and O11 have 2 V at 1.80 to 1.83 Å (124 to 127° apart) and 2 Ag at 2.51 to 2.60 Å. O3, O4, O8, O13 and O14 have 1 V at 1.69 to 1.71 Å and 4 Ag at 2.25 to 2.91 Å. O5 and O6 have 1 V at 1.67 to 1.70 Å and 3 Ag (2 at 2.19 to 2.45 and 1 at 2.89 to 2.93 Å). O9 and O12 have 1 V at 1.70 to 1.72 Å and 3 Ag at 2.27 to 2.58 Å. O10 has 1 V at 1.71 Å and 4 Ag (2 at 2.27 to 2.37 and 2 at 2.74 to 2.99 Å). The shortest V–V distance is 3.23 Å and Ag–V 3.26 Å.", "DFT ends in this structure both from the starting structure and from a learned potential's guess.", "Formation energy: −1.470 eV per atom, from fcc Ag (space group Fm-3m), bcc V (space group Im-3m) and O₂ molecules.", "Magnetism: no moments survive from a start with parallel spins.", "Band gap (r²SCAN): 1.66 eV, direct, at Γ."]}, "run_times": {"this_calculation": ["The learned potential PET-OMat, first guess at the structure, which DFT may not use (208 atoms): 1.9 min on 4 vCPUs (AMD EPYC).", "r²SCAN single point, 3 runs (208 atoms): from 2.3 min (4 k-points, spin-polarised) to 3.8 min (18 k-points) on 16 vCPUs, summing to 8.7 min.", "r²SCAN relaxation, 3 runs (208 atoms, 4 k-points): from 2.0 min (2 steps) to 8.7 min (15 steps) on 16 vCPUs, summing to 15 min.", "r²SCAN single point with band energies, 2 runs (208 atoms, 4 k-points): 96 s (bands at 5 k-points) and 5.2 min (bands at 20 k-points) on 16 vCPUs (AMD EPYC).", "Together these used 8.2 vCPU-hours."]}}